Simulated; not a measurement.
{"step": "Rh(acac)(cod)* + O* → Rh(CH3C(O)CHC(CH2)O)(cod)* + OH*", "abbreviations": {"acac": "acetylacetonate, C5H7O2", "cod": "1,5-cyclooctadiene, C8H12"}, "face": "Rh(211)", "about": "Part of a network of reactions for the thermal atomic layer deposition of Rh on itself. The slab was cut from the crystal at rev-vdW-DF2's lattice (a = 3.811 Å), and is 8.4 Å thick, with its lowest 50% of atoms held. It has (111) terraces three atoms wide, between (100) steps. In rev-vdW-DF2's tests of this slab with Cl, CO and an adatom, a finer k-mesh than the energies' moved an energy of adsorption by up to 0.02 eV (1.3%), a wider cell (where the site was the same) by 0.006 eV (0.4%), and more held layers by 0.03 eV (1.7%), where the percentages are of those energies' mean size. The clean slab has no moment in rev-vdW-DF2, but r²SCAN+rVV10 has a magnetic state that is 2 meV an atom lower, which isn't used.", "method": "Plane-wave PAW DFT in our DFT code. rev-vdW-DF2 made the structures and vibrations, from starts that learned potentials proposed, and r²SCAN+rVV10, optB88-vdW and RPBE are single points on those structures. optB88-vdW is close kin to rev-vdW-DF2, so their agreement shows little, and RPBE has no dispersion, so it binds large fragments too weakly. A star marks what is adsorbed. Each fragment is alone in its cell on a clean face, where a film that grows is crowded and rough. Energies are electronic, with no zero-point energy unless they say so. The slab is Rh120, with its lowest 60 atoms held, in a cell of 1.78 nm² by 27.5 Å, with a dipole correction. Its k-mesh is 2×2 shifted for structures and 2×2 shifted for energies, which are extrapolated from a Gaussian smearing of 0.2 eV. Each energy had a search for lower electronic states. rev-vdW-DF2's also tested for a magnet, and the other methods have spin only where it found one. Wavenumbers are with the slab held still, so by the reduced mass the stretch of a bond to one of its atoms is too low, by up to about half where that atom is much the lighter. Reactants and products are each at their lowest found, and apart, from runs that aren't among those timed here. For a metal complex that any cycle doses, a whole silane, H2, O2, O3 and N2O, that is only among the forms in which it lands from the gas. Atoms count as bonded within 1.22 times the sum of their covalent radii plus 0.1 Å, and hollows of different stacking aren't told apart.", "search": "The learned potential PET-MAD began 18 scans and 40 guesses with the bonds half made, and refined the lowest, which it also tried at 24 other places. Another learned potential climbed from 32 copies of the lowest tops. A second search began from a low pose of Rh(acac)(cod)* that DFT had relaxed. DFT tried 5 of the lowest paths, and a lower one may exist. Moves between sites and conformers are taken to be faster than the step. One calculator jumped between all these structures, which is the likely cause of any warning on its trajectory's energy.", "known_errors": ["Against 15 barriers of small molecules on Ru, Rh, Ir and NiAl, derived from measurements (three are those of functionals that match molecular beams, one of them RPBE), the mean absolute error was 0.41 eV (46% of the mean size) in rev-vdW-DF2, 0.50 (55%) in r²SCAN+rVV10, 0.35 (39%) in optB88-vdW and 0.16 (18%) in RPBE. On average rev-vdW-DF2 put the 7 from the gas 0.56 eV (77%) too low, the 5 splittings on the surface 0.29 eV (31%) too low and the 3 recombinations 0.28 eV (22%) too high. In rev-vdW-DF2, 29 differences between them of over 0.2 eV (0.87 on average) were 58% off, and 86% had the right sign. So rev-vdW-DF2 missed our pass mark (0.2 eV and 25%, with differences under 50% off and 85% right in sign). RPBE met it. Trends between faces are barely tested. No measured case had a halogen, a precursor or a large ligand, or was on Mo or a silicide.", "In all 26 whole reactions that were checked against tabulated enthalpies (of metal halides, carbonyls and RuO₄), all four methods put the way from the gaseous precursor to the film too far uphill, by a mean 1.6 to 1.9 eV a molecule (47% to 57% of the mean size). Their spread doesn't show this error, and how it's shared among the steps is unknown.", "A random 162 steps were searched again on PET-MAD alone, about three times as hard and from another seed. In rev-vdW-DF2 its top was over 0.1 eV lower (about 14% of a typical barrier) in 24, and that much higher in 11. Only 10 of the lower ones were converged saddles that lead to the products, and those were at most 0.5 eV lower.", "As a test of the program alone, VASP made r²SCAN+rVV10 single points on the same structures for 1099 steps of smaller fragments without spin. Its barriers differed from our DFT code's by a mean 0.004 eV (0.6% of their mean size), and by at most 0.03."], "outcome": "The top is a saddle that was converged on DFT's forces, with a negative curvature along its mode. DFT relaxations from its two sides gave the structures before and after it. Those could stop at 0.05 eV/Å, so either may be a shelf and no true minimum.", "top_above_the_reactants_eV": {"rev-vdW-DF2": 1.1, "r²SCAN+rVV10": 1.12, "optB88-vdW": 1.11, "RPBE": 1.27, "range": "0.17 eV, 15% of their mean size (0.02 eV without RPBE)"}, "reaction_energy_eV": {"rev-vdW-DF2": -0.64, "r²SCAN+rVV10": -0.74, "optB88-vdW": -0.59, "RPBE": -0.46, "range": "0.28 eV, 46% of their mean size (0.15 eV without RPBE)", "signs": "agree"}, "rates": {"about": "By transition-state theory, at kT/h over the highest in free energy of the top and the two sides, with no tunnelling, diffusion or count of equivalent paths. Where two fragments meet, a constant is per site, and is to be multiplied by both coverages. The adsorbate's atoms vibrate harmonically on a rigid slab, with imaginary modes and those under 50 cm⁻¹ raised to that, which understates the entropy of what is loosely bound.", "°C": [200, 300, 400], "forward": {"rev-vdW-DF2_zero_point_change_to_the_top_eV": -0.12, "rev-vdW-DF2_prefactor_over_the_top_at_300_°C_per_s": "2.7e+12", "log10_rate_constant_per_s": {"rev-vdW-DF2": [2.0, 3.8, 5.1], "r²SCAN+rVV10": [1.8, 3.7, 5.0], "optB88-vdW": [1.9, 3.8, 5.1], "RPBE": [0.2, 2.4, 3.9], "range": [1.8, 1.4, 1.2], "range_without_RPBE": [0.2, 0.1, 0.1]}}, "backward": {"rev-vdW-DF2_zero_point_change_to_the_top_eV": -0.13, "rev-vdW-DF2_prefactor_over_the_top_at_300_°C_per_s": "7.6e+12", "log10_rate_constant_per_s": {"rev-vdW-DF2": [-4.3, -1.3, 0.9], "r²SCAN+rVV10": [-5.6, -2.3, 0.0], "optB88-vdW": [-3.9, -0.9, 1.2], "RPBE": [-4.2, -1.2, 0.9], "range": [1.7, 1.4, 1.2], "range_without_RPBE": [1.7, 1.4, 1.2]}}}, "in_rev-vdW-DF2": {"apart": {"Rh(acac)(cod)*": "Rh to 5 Rh; C to 1 Rh (×4); O to 1 Rh (×2); H to 1 Rh", "O*": "O to 2 Rh", "Rh(CH3C(O)CHC(CH2)O)(cod)*": "Rh to 5 Rh; C to 1 Rh (×3); O to 1 Rh (×2); C to 2 Rh; H to 1 Rh", "OH*": "O to 2 Rh"}, "along_the_path": {"before": {"eV_against_the_top_on_the_structures_mesh": -0.71, "parting_C2–H3_Å": 1.09, "forming_H3–O36_Å": 2.48, "bonded": "Rh to 5 Rh; O to 1 Rh (×2); C to 1 Rh (×3); C to 2 Rh; H to 1 Rh; O to 3 Rh"}, "top": {"eV_against_the_top_on_the_structures_mesh": 0.0, "parting_C2–H3_Å": 1.47, "forming_H3–O36_Å": 1.14, "bonded": "Rh to 5 Rh; O to 1 Rh (×2); C to 1 Rh (×2); C to 2 Rh; H to 1 Rh; O to 3 Rh"}, "after": {"eV_against_the_top_on_the_structures_mesh": -0.05, "parting_C2–H3_Å": 1.84, "forming_H3–O36_Å": 1.01, "bonded": "Rh to 5 Rh; O to 1 Rh (×2); C to 1 Rh; C to 2 Rh (×2); H to 1 Rh; O to 3 Rh"}}, "at_the_top": {"bonds_to_the_slab_Å": {"Rh1–Rh(s)": [2.62, 2.65, 2.85, 2.88, 3.04], "O7–Rh(s)": [2.21], "C8–Rh(s)": [2.15], "C10–Rh(s)": [2.49], "O15–Rh(s)": [2.02], "C18–Rh(s)": [2.13, 2.46], "H19–Rh(s)": [1.9], "O36–Rh(s)": [2.1, 2.1, 2.14]}, "own_bonds_Å": {"C2–C6": 1.41, "Rh1–O7": 2.23, "C6–O7": 1.32, "C6–C8": 1.47, "C8–C10": 1.44, "C10–C11": 1.51, "C10–O15": 1.31, "Rh1–C16": 2.11, "C16–C18": 1.49, "C18–H19": 1.17, "C18–C20": 1.52, "C20–C23": 1.54, "Rh1–C26": 2.24, "C23–C26": 1.52, "Rh1–C28": 2.14, "C26–C28": 1.42, "C28–C30": 1.52, "C16–C33": 1.53, "C30–C33": 1.54, "H3–O36": 1.14}, "bader_charge_e": -1.13, "bader_charges_e": {"Rh1": 0.37, "C2": -0.16, "C6": 0.68, "O7": -1.07, "C8": -0.11, "C10": 0.66, "C11": 0.01, "O15": -1.03, "C16": -0.06, "C18": -0.15, "C20": 0.05, "C23": 0.04, "C26": -0.11, "C28": -0.07, "C30": 0.05, "C33": 0.04, "O36": -0.94}, "work_function_eV": {"clean": 5.14, "with_it": 4.32}, "d_band_centre_of_the_bonded_atoms_when_clean_eV": -1.72, "largest_move_of_a_slab_atom_Å": 0.14, "wavenumbers_cm-1": "814i 46 50 67 78 89 103 127 138 145 151 165 193 208 214 224 241 256 262 272 286 296 306 328 350 381 388 418 432 474 486 514 547 554 569 593 621 630 652 671 760 775 806 814 830 841 855 867 901 914 917 936 954 969 974 983 992 1001 1032 1040 1074 1118 1127 1148 1150 1158 1179 1188 1198 1209 1234 1260 1267 1289 1298 1312 1315 1327 1332 1341 1344 1398 1400 1411 1418 1423 1425 1430 1448 1504 2231 2755 2874 2874 2895 2903 2917 2918 2925 2973 2975 2983 2993 3021 3029 3051 3083 3170", "structure_Å": "Rh1 0.00 0.00 1.14; C2 2.75 -1.84 2.87; H3 3.18 -2.78 1.82; H4 3.43 -2.18 3.66; H5 1.71 -2.14 2.97; C6 3.07 -0.64 2.21; O7 2.18 0.10 1.57; C8 4.49 -0.29 2.15; H9 5.14 -1.03 2.62; C10 5.05 1.04 2.11; C11 6.51 1.22 2.48; H12 6.56 1.54 3.54; H13 6.96 2.02 1.87; H14 7.09 0.30 2.35; O15 4.31 2.12 2.05; C16 -0.32 1.90 2.00; H17 0.30 2.56 1.36; C18 -1.77 2.17 1.78; H19 -1.90 3.33 1.72; C20 -2.73 1.64 2.84; H21 -2.38 1.97 3.84; H22 -3.72 2.09 2.70; C23 -2.88 0.11 2.80; H24 -3.24 -0.24 3.79; H25 -3.68 -0.15 2.08; C26 -1.66 -0.72 2.46; H27 -1.94 -1.77 2.19; C28 -0.42 -0.62 3.14; H29 0.10 -1.56 3.30; C30 -0.11 0.49 4.13; H31 -0.97 0.62 4.81; H32 0.73 0.18 4.76; C33 0.24 1.81 3.41; H34 1.34 1.88 3.32; H35 -0.09 2.68 4.00; O36 3.54 -3.36 0.90; Rh(s) 0.03 1.41 -1.37; Rh(s) 0.57 -1.25 -1.35; Rh(s) 2.45 0.51 -0.58; Rh(s) -2.18 1.03 0.04; Rh(s) -1.66 -1.70 0.03; Rh(s) 4.92 -0.34 0.04; Rh(s) 4.33 2.33 0.04; Rh(s) -2.70 3.63 0.03; Rh(s) 2.97 -2.15 -0.72; Rh(s) 3.49 -4.80 -0.68; Rh(s) 5.40 -3.02 0.00"}}, "notes": ["Whatever has over nine atoms other than H is in a wider cell than the rest. Each energy is taken against its own cell's clean slab."], "run_times": ["a search for a fragment's poses with the learned potential PET-MAD (155 atoms): 2,779 s on 16 vCPUs (AMD EPYC).", "a search for a step's saddles with the learned potential PET-MAD, 2 runs (156 atoms): 1,771 to 5,647 s each on 16 vCPUs (Intel Xeon).", "rev-vdW-DF2 search for a saddle and its ends in our DFT code, with the learned potential PET-MAD choosing the steps, 2 runs (156 atoms): 3,084 to 9,535 s each on 16 vCPUs (AMD EPYC, Intel Xeon).", "rev-vdW-DF2 relaxation of a slab in our DFT code (120 atoms): 124 s on 16 vCPUs (AMD EPYC).", "rev-vdW-DF2 single point on a slab in our DFT code, with a search for lower electronic states, 3 runs (120 to 156 atoms): 92 to 2,543 s each on 16 vCPUs (AMD EPYC, Intel Xeon).", "r²SCAN+rVV10 single point on a slab in our DFT code, with a search for lower electronic states, 2 runs (120 to 156 atoms): 231 to 1,086 s each on 16 vCPUs (AMD EPYC, Intel Xeon).", "optB88-vdW single point on a slab in our DFT code, with a search for lower electronic states, 2 runs (120 to 156 atoms): 150 to 177 s each on 16 vCPUs (AMD EPYC).", "RPBE single point on a slab in our DFT code, with a search for lower electronic states, 2 runs (120 to 156 atoms): 76 to 98 s each on 16 vCPUs (AMD EPYC).", "searches for saddles and their ends with a learned potential, and not DFT (156 atoms): 22 s on one shared H100.", "rev-vdW-DF2 force constants of an adsorbate by finite differences in our DFT code, 6 runs (156 atoms): 1,901 to 8,463 s each on 16 vCPUs (AMD EPYC, Intel Xeon)."]}